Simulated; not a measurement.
{"formula": "Ca3Ge2P4", "space_group": "P2_1/c", "property": "large polarons", "method": {"name": "r²SCAN, by Fröhlich's model and Feynman's solution of it, from the band masses, the Born charges and the vibrations at Γ", "program": "dft", "known_error": "In our tests on six simple semiconductors and halides, the electrons' coupling lay within 20% of the value that follows from measurements in five (listed by Devreese, arXiv:cond-mat/0004497) and was half of it in CuCl (whose measured phonon we took from memory), and holes, edges of d or f bands and compounds of Pb, Bi or Po weren't tested."}, "notes": ["Masses are in electron masses, at the polar phonons' energy from each band edge, and α is the Fröhlich coupling. The model leaves out short-range forces, which can trap a carrier whatever its α.", "Here k is in the reciprocal vectors of the cell that is given."], "caution": "Some of these results are doubtful; see the notes after them.", "values": {"electron_frohlich_coupling": 0.72, "electron_polaron_binding_meV": 27, "electron_polaron_mass_m_e": 0.77, "hole_frohlich_coupling": 0.728, "hole_polaron_binding_meV": 27, "hole_polaron_mass_m_e": 0.76, "mean_longitudinal_polar_phonon_meV": 37}, "structure": {"cell": {"a": 7.127, "b": 17.474, "c": 7.056, "beta": 111.73}, "sites": [["Ca", "4e", 0.2157, 0.1831, 0.0117], ["Ca", "4e", 0.2571, 0.0607, 0.5115], ["Ca", "4e", 0.2622, 0.5596, 0.5043], ["Ge", "4e", 0.2092, 0.6259, 0.0303], ["Ge", "4e", 0.3187, 0.742, 0.9158], ["P", "4e", 0.0049, 0.5592, 0.7502], ["P", "4e", 0.0367, 0.6852, 0.224], ["P", "4e", 0.4905, 0.1974, 0.7731], ["P", "4e", 0.4998, 0.5661, 0.2448]], "relaxed_in": "r²SCAN", "starting_structure": "a measured one from the Crystallography Open Database"}, "ground_state": {"method": "r²SCAN", "program": "dft", "energy_above_hull_meV_per_atom": 0, "magnetic_order": "none"}, "notes_on_the_results": {"notes": ["ε∞ is 9.20 and ε₀ is 15.7, and 1/ε∞ − 1/ε₀, as a mean over directions, is 0.0454. The longitudinal polar modes that screen most lie between 24 and 48 meV.", "Electrons, at the zone-boundary point k = (0.5, 0, −0.5): the conductivity mass is 0.66, and α uses ⟨√m⟩² = 0.68, over 2 bands. Summed over the polar modes, α is 0.72, and with a mean phonon of 37 meV the length √(ħ/2mω) is 12.2 Å. The polaron is bound by 27.1 meV, and its mass is 0.77. With the band's anisotropy, the coupling is taken to add to the polaron's mass as α = 0.85 would in a round band. By direction and band, the masses run from about 0.23 to 2.6 or more, so one mass stands for them only roughly. Another valley at Γ, 0.07 eV further from the gap, is left out.", "Holes, at Γ: the conductivity mass is 0.66, and α uses ⟨√m⟩² = 0.69. Summed over the polar modes, α is 0.73, and with a mean phonon of 37 meV the length √(ħ/2mω) is 12.1 Å. The polaron is bound by 27.3 meV, and its mass is 0.76.", "With so narrow a calculated gap, ε∞ and a light band's mass can be far off, and the polarons' values with them.", "The remaining notes are on the crystal's structure and ground state.", "At its size, the gap in r²SCAN is typically 20 to 40% too narrow, by our tests, and can be under half the real one."]}, "run_times": {"this_property": ["r²SCAN DFPT Γ-point phonons, permittivity and Born charges with their ground state (36 atoms, 30 k-points, further k-points of its own for the field's response): 10 min on 16 vCPUs (AMD EPYC).", "r²SCAN single point with band energies, 4 runs (36 atoms, 12 k-points): from 7 s (bands at 5 k-points) to 2.3 min (bands at 105 k-points) on 16 vCPUs, summing to 3.4 min.", "Together these used 3.7 vCPU-hours."]}}